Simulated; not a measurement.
{"title": "The residual resistivity of PtSi (MnP type) with vacancies on sites of Si, 12.0 for each 100 of all its sites, which is 24% of its Si sites", "composition, at.%": {"Si": 43.2, "Pt": 56.8}, "the perfect crystal": "PtSi (MnP type), Pnma (62)", "series": ["The residual resistivity of PtSi (MnP type) with vacancies on sites of Si", "The residual resistivity of PtSi (MnP type) with defects, about 12 for each 100 of all the crystal's sites", "The residual resistivity of silicides with vacancies on sites of Si, about 12 for each 100 of all the crystal's sites"], "method": "The Kubo–Greenwood formula, summed by our own script on the levels and velocities of plane-wave PAW DFT in VASP 6.6.1, in r²SCAN, PBEsol and LDA, all on structures that PBEsol relaxed at 400 eV on 2×2×2 k-points. Each method has one self-consistent run on each cell, on 8 other inequivalent k-points, at 400 eV, with a Gaussian smearing of 0.1 eV and the PBE PAW datasets Si and Pt. The runs have no spin, and no moments were tried. A periodic cell conducts perfectly by itself, so each one's conductivity, as a mean over directions, was summed with an added scattering rate η of 0.1 to 0.5 eV (a Lorentzian's half width), and fitted to 1/(ρ + aη) + cη. The result is the cells' mean ρ, and the extrapolation is our own. The atoms are at rest, so it leaves out phonons, as well as grain boundaries, surfaces, spin–orbit coupling and localisation beyond the cell.", "structures found by": "Three supercells of different shapes each had 100 Si and 100 Pt sites. In each, 24 random Si atoms were taken out. Each cell was shaken and relaxed on the learned potential PET-MAD, and PBEsol then relaxed its atoms and its cell. The disorder is frozen in, and wasn't annealed. We didn't calculate whether the crystal would hold so much, or would hold it in this form, so a real film may instead have other defects, clusters or a second phase.", "our tests": "We compared about 680 of our results with about 3 defects for each 100 sites, in PBEsol, with the dilute limit by another method and program, which they needn't match exactly. In hosts with ample carriers, about 530 defects with no spin gave a median of 0.99 times that limit, with four fifths between 0.78 and 1.22 times, and all between 0.3 and 2.5. Another 70 weak scatterers, whose limit is under 5 µΩ·cm, gave 0.8 to 2.3 times, and 34 that were run with spin 0.2 to 1.9. In semimetals and other hosts with few carriers, 46 gave 0.1 to 3.3 times. That leaves out the cases that we call unresolved and ten whose guests lay in another place, and no larger amount was compared. The functionals share these errors, so their spread is no bound on them.", "lab check": "This method narrowly passed its lab check on crystals. r²SCAN (or PBEsol, for three with moments) was off by a factor of 1.32 on average, where our limit for passing is 1.35, against the measured residual resistivities of 21 crystals with 2 to 26% of vacancies or solutes. It gave 0.6 to 1.3 times the measured value, but 3.5 times for one nitride whose perfect crystal is unstable. It put in the right order all ten pairs that differ only in amount, and whose measured values differ by over 20%. None had interstitials or exchanged atoms, and none was of NiAl, TiN, Ru, Mo, Rh or Ir.", "doubts": ["Some of these results are doubtful; see the notes after them."], "results": {"r²SCAN": {"the residual resistivity, in µΩ·cm": 166, "the same from each cell alone, µΩ·cm": [181, 161, 156], "the same from η of 0.2 to 0.6 eV, µΩ·cm": 170, "the same for the perfect crystal, which should give zero, µΩ·cm": 2.2, "states at the Fermi level, per eV and atom": 0.29, "the perfect crystal's states there": 0.27}, "PBEsol": {"the residual resistivity, in µΩ·cm": 159, "the same from each cell alone, µΩ·cm": [174, 152, 149], "the same from η of 0.2 to 0.6 eV, µΩ·cm": 162, "the same for the perfect crystal, which should give zero, µΩ·cm": 2.8, "states at the Fermi level, per eV and atom": 0.32, "the perfect crystal's states there": 0.29}, "LDA": {"the residual resistivity, in µΩ·cm": 157, "the same from each cell alone, µΩ·cm": [173, 151, 148], "the same from η of 0.2 to 0.6 eV, µΩ·cm": 161, "the same for the perfect crystal, which should give zero, µΩ·cm": 2.9, "states at the Fermi level, per eV and atom": 0.32, "the perfect crystal's states there": 0.28}}, "the methods' range, as % of their mean": 6, "the resistivity over the number of defects for each 100 of all the sites, µΩ·cm": {"r²SCAN": 14, "PBEsol": 13, "LDA": 13}, "each element's rough share of the states at the Fermi level within the atoms' spheres, in r²SCAN, %": {"Si": 16, "Pt": 84}, "the relaxed cells, in PBEsol": {"density, g/cm³": 13.0, "the perfect crystal's density, g/cm³": 12.4, "swelling over the perfect crystal with as many sites, % by volume (unsure by 0.5 points or more)": -7.5, "the largest principal strain of any cell against the perfect crystal, at equal volumes, % (unsure by up to 2 points)": 5.9, "rms move of the atoms from their sites, Å": 0.21, "shortest and typical distance from an atom of the first element to the nearest of the second, Å": {"Si–Si": [2.59, 2.79], "Si–Pt": [2.3, 2.37], "Pt–Pt": [2.59, 2.76]}}, "the first cell": {"vectors, Å": [[5.331, 3.429, -11.965], [10.931, 6.756, 6.077], [5.431, -13.543, 0.099]], "atoms, Å": [["Si", 9.02, 4.4, -6.45], ["Si", 9.9, -7.73, 2.56], ["Si", 14.66, -5.79, -6.3], ["Si", 11.75, -2.6, -8.52], ["Si", 9.94, -4.22, 2.61], ["Si", 14.58, -2.51, -6.22], ["Si", 7.18, -4.19, 0.53], ["Si", 6.38, -2.49, -2.44], ["Si", 10.0, -0.97, -3.39], ["Si", 9.16, -2.5, -0.38], ["Si", 7.1, -0.79, -5.45], ["Si", 11.77, 0.94, -8.53], ["Si", 10.08, -0.83, 2.64], ["Si", 14.6, 0.88, -6.31], ["Si", 6.43, 0.88, -2.45], ["Si", 9.97, 2.69, -3.31], ["Si", 9.23, 0.8, -0.43], ["Si", 7.07, 2.64, -5.52], ["Si", 11.71, 4.37, -8.59], ["Si", 9.98, 2.52, 2.59], ["Si", 14.54, 4.26, -6.26], ["Si", 7.25, 2.52, 0.54], ["Si", 11.79, -9.13, -2.31], ["Si", 9.98, 6.0, -3.34], ["Si", 9.11, 4.47, -0.28], ["Si", 12.25, -7.5, -5.41], ["Si", 11.83, -9.28, 3.53], ["Si", 14.61, 7.76, -6.32], ["Si", 14.97, -4.19, -2.95], ["Si", 12.78, -5.61, -0.47], ["Si", 12.58, -4.25, -5.43], ["Si", 12.3, -5.9, 3.44], ["Si", 14.74, -4.42, 2.37], ["Si", 19.86, -2.52, -6.37], ["Si", 15.34, -0.9, -3.33], ["Si", 12.43, -0.9, -5.34], ["Si", 11.97, -2.55, 3.44], ["Si", 15.35, -1.01, 2.68], ["Si", 11.87, 0.83, -2.31], ["Si", 14.57, 0.72, -0.28], ["Si", 12.58, 2.61, -5.38], ["Si", 4.33, -4.29, -3.43], ["Si", 3.62, -6.02, -0.46], ["Si", 12.6, 2.52, 0.58], ["Si", 15.31, 5.95, -3.38], ["Si", 14.55, 4.28, -0.45], ["Si", 12.55, 6.08, -5.32], ["Si", 11.82, 4.32, 3.61], ["Si", 4.37, -0.76, -3.33], ["Si", 3.57, -2.44, -0.37], ["Si", 12.66, 6.01, 0.52], ["Si", 17.28, -5.82, -2.27], ["Si", 4.47, 2.84, -9.42], ["Si", 4.33, 2.54, -3.32], ["Si", 3.37, 0.9, -0.09], ["Si", 18.19, -4.3, 0.64], ["Si", 17.31, -2.63, -2.42], ["Si", 9.98, -7.57, -9.44], ["Si", 6.31, -9.46, -2.28], ["Si", 9.93, -7.5, -3.33], ["Si", 8.95, -9.41, -0.16], ["Si", 7.2, -7.77, -5.47], ["Si", 17.31, 0.73, -2.42], ["Si", 9.95, -4.51, -9.56], ["Si", 9.28, -6.15, -6.39], ["Si", 18.1, 2.31, -5.46], ["Si", 6.46, -5.99, -2.41], ["Si", 9.11, -5.88, -0.36], ["Si", 7.2, -4.29, -5.48], ["Si", 6.29, -2.64, -8.5], ["Si", 9.78, -0.83, -9.45], ["Si", 9.18, -2.65, -6.4], ["Si", 7.0, -0.85, -11.43], ["Si", 6.25, 1.04, -8.42], ["Si", 9.69, 2.76, -9.52], ["Si", 9.08, 0.91, -6.4], ["Pt", 5.44, 1.0, 1.18], ["Pt", 10.71, -7.91, -7.22], ["Pt", 8.04, 4.62, -9.87], ["Pt", 13.44, -7.39, -7.5], ["Pt", 10.9, -9.5, 1.35], ["Pt", 10.81, -4.38, -7.23], ["Pt", 8.18, -9.45, 2.02], ["Pt", 13.52, -4.13, -7.67], ["Pt", 11.0, -5.95, 1.35], ["Pt", 10.8, -0.81, -7.13], ["Pt", 8.26, -5.93, 1.88], ["Pt", 13.51, -0.81, -7.64], ["Pt", 10.82, -2.74, -4.71], ["Pt", 5.41, -0.79, -1.13], ["Pt", 8.1, -2.53, -4.17], ["Pt", 8.2, -0.84, -1.81], ["Pt", 11.0, -2.54, 1.26], ["Pt", 10.81, 2.64, -7.14], ["Pt", 8.26, -2.45, 1.87], ["Pt", 13.52, 2.6, -7.69], ["Pt", 10.84, 0.92, -4.72], ["Pt", 5.38, 2.59, -1.14], ["Pt", 8.17, 0.95, -4.11], ["Pt", 8.13, 2.68, -1.74], ["Pt", 10.95, 0.83, 1.24], ["Pt", 10.88, 6.02, -7.08], ["Pt", 8.25, 0.74, 1.85], ["Pt", 13.56, 5.99, -7.63], ["Pt", 10.81, 4.3, -4.78], ["Pt", 10.95, -7.2, -1.2], ["Pt", 8.1, 4.38, -4.15], ["Pt", 13.59, -7.52, -1.64], ["Pt", 10.95, 4.39, 1.33], ["Pt", 16.31, -4.02, -7.13], ["Pt", 8.27, 4.19, 1.88], ["Pt", 13.67, -7.75, 4.24], ["Pt", 16.35, -5.7, -4.54], ["Pt", 10.78, -4.21, -1.07], ["Pt", 13.6, -5.93, -4.06], ["Pt", 13.52, -3.48, -1.02], ["Pt", 16.42, -5.93, 1.49], ["Pt", 16.27, -0.9, -7.11], ["Pt", 13.74, -6.39, 1.54], ["Pt", 13.61, -4.07, 4.46], ["Pt", 16.34, -2.71, -4.56], ["Pt", 10.96, -1.1, -1.23], ["Pt", 13.52, -2.55, -4.0], ["Pt", 13.59, -0.84, -1.68], ["Pt", 16.37, -2.78, 1.48], ["Pt", 16.22, 2.57, -7.05], ["Pt", 13.66, -2.45, 1.58], ["Pt", 13.59, -0.97, 4.25], ["Pt", 16.29, 0.91, -4.6], ["Pt", 10.81, 2.66, -1.07], ["Pt", 13.56, 0.84, -4.09], ["Pt", 13.63, 2.46, -1.64], ["Pt", 5.45, -5.99, -4.7], ["Pt", 10.88, 2.47, 4.88], ["Pt", 13.61, 0.72, 1.87], ["Pt", 13.55, 2.55, 4.34], ["Pt", 16.36, 4.12, -4.66], ["Pt", 10.89, 5.91, -1.12], ["Pt", 13.56, 4.32, -4.05], ["Pt", 13.61, 6.12, -1.68], ["Pt", 5.36, -2.52, -4.74], ["Pt", 10.89, 6.01, 4.91], ["Pt", 13.61, 4.25, 1.94], ["Pt", 2.62, -0.73, -1.61], ["Pt", 16.35, 7.7, -4.64], ["Pt", 16.2, -4.13, -0.94], ["Pt", 13.66, 7.84, -4.1], ["Pt", 18.96, -4.18, -1.59], ["Pt", 5.4, 0.93, -4.73], ["Pt", 16.28, -4.78, 4.33], ["Pt", 2.68, 0.83, -4.1], ["Pt", 8.02, -11.1, -1.57], ["Pt", 10.98, -9.18, -10.78], ["Pt", 16.31, -0.93, -1.01], ["Pt", 19.13, -2.42, -4.14], ["Pt", 8.07, -7.82, -7.7], ["Pt", 10.77, -9.34, -4.61], ["Pt", 5.42, -7.63, -1.11], ["Pt", 8.09, -9.33, -3.98], ["Pt", 8.21, -7.68, -1.6], ["Pt", 11.01, -6.05, -10.9], ["Pt", 16.38, 2.45, -1.0], ["Pt", 19.05, 0.61, -4.08], ["Pt", 8.15, -4.36, -7.78], ["Pt", 10.83, -5.67, -4.58], ["Pt", 5.35, -4.25, -1.14], ["Pt", 8.15, -6.0, -4.12], ["Pt", 8.11, -4.19, -1.75], ["Pt", 5.49, -5.97, 1.21], ["Pt", 5.4, -0.83, -7.17], ["Pt", 8.12, -2.62, -10.12], ["Pt", 8.1, -0.9, -7.72], ["Pt", 5.45, -2.52, 1.21], ["Pt", 5.28, 2.77, -7.18], ["Pt", 8.08, 0.89, -10.06], ["Pt", 8.07, 2.59, -7.75]]}, "notes_on_the_results": {"doubts": ["Even with no defects, the shaken crystal's atoms ended 0.10 Å (rms) from the sites that another functional gave, so the host is unstable, or its structure depends on the functional. Its own distortion is in these values and in the perfect crystal's.", "In our other runs, in r²SCAN, this crystal distorted throughout a point defect's cell, so part of the value may come from the host's own distortion.", "A cell changed its shape by 6%, which a film's surroundings might not allow."]}, "run_times": ["relaxations with the learned potential PET-MAD, and not DFT, 4 runs (176 to 200 atoms): 26 to 86 s each on 4 vCPUs (AMD EPYC, Intel Xeon).", "PBEsol relaxation, in VASP, 6 runs (176 to 200 atoms): 549 to 4,697 s each on 32 vCPUs (AMD EPYC, Intel Xeon).", "r²SCAN single point with optical matrix elements, in VASP, 6 runs (176 to 200 atoms): 1,294 to 2,174 s each on 32 vCPUs (AMD EPYC, Intel Xeon).", "PBEsol single point with optical matrix elements, in VASP, 6 runs (176 to 200 atoms): 803 to 1,856 s each on 32 vCPUs (AMD EPYC, Intel Xeon).", "LDA single point with optical matrix elements, in VASP, 6 runs (176 to 200 atoms): 789 to 1,767 s each on 32 vCPUs (AMD EPYC, Intel Xeon)."]}